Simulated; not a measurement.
{"formula": "ZnGa3ON3", "space_group": "P1", "property": "electric field gradients and quadrupole couplings", "method": {"name": "r²SCAN", "program": "dft", "known_error": "In our tests on 74 crystals, 83 quadrupole couplings of various elements lay typically 10% from the measured ones, and within 25% four times in five, though small ones can be far off."}, "notes": ["The gradients are for atoms at rest. Vzz is the tensor's principal value of largest size. A coupling is the size of eQVzz/h, for the isotope's tabulated quadrupole moment Q (Stone, IAEA, INDC(NDS)-0833, 2021). A site's number counts its element's sites in the structure's order.", "The remaining notes are on the crystal's structure and ground state.", "The gap of an oxide of Zn, Cd, In or tetravalent Sn in r²SCAN is often half the real one."], "caution": "Some of these results are doubtful; see the notes after them.", "structure": {"cell": {"a": 6.407, "b": 6.407, "c": 10.395, "alpha": 89.85, "beta": 89.96, "gamma": 60.01}, "sites": [["Zn", "1a", 0, 0, 0], ["Zn", "1a", 0.1612, 0.1765, 0.7457], ["Zn", "1a", 0.4941, 0.011, 0.9996], ["Zn", "1a", 0.6654, 0.6676, 0.2415], ["Ga", "1a", 0.0084, 0.4957, 0.9902], ["Ga", "1a", 0.1658, 0.1701, 0.2351], ["Ga", "1a", 0.1679, 0.6593, 0.7366], ["Ga", "1a", 0.1688, 0.664, 0.2368], ["Ga", "1a", 0.4964, 0.4934, 0.9916], ["Ga", "1a", 0.4988, 0.5008, 0.4819], ["Ga", "1a", 0.5087, 0.9958, 0.4805], ["Ga", "1a", 0.6632, 0.171, 0.235], ["Ga", "1a", 0.6634, 0.1731, 0.7357], ["Ga", "1a", 0.6726, 0.6586, 0.7364], ["Ga", "1a", 0.9952, 0.5099, 0.4811], ["Ga", "1a", 0.9954, 0.995, 0.4827], ["O", "1a", 0.1663, 0.1653, 0.5441], ["O", "1a", 0.5125, 0.9933, 0.788], ["O", "1a", 0.6707, 0.6562, 0.038], ["O", "1a", 0.9936, 0.9939, 0.786], ["N", "1a", 0.0072, 0.4969, 0.3005], ["N", "1a", 0.1594, 0.1763, 0.0499], ["N", "1a", 0.1672, 0.6665, 0.5505], ["N", "1a", 0.1703, 0.6598, 0.0501], ["N", "1a", 0.4945, 0.0098, 0.2996], ["N", "1a", 0.4957, 0.4973, 0.3], ["N", "1a", 0.4989, 0.5015, 0.7996], ["N", "1a", 0.6647, 0.1745, 0.0502], ["N", "1a", 0.666, 0.1676, 0.5506], ["N", "1a", 0.6657, 0.6665, 0.5498], ["N", "1a", 0.9934, 0.5125, 0.8013], ["N", "1a", 0.9998, 0.0005, 0.2998]], "relaxed_in": "r²SCAN", "starting_structure": "a calculated one from the Open Quantum Materials Database"}, "values": {"sites": {"Zn1": {"Vzz_1e21_V_per_m2": 14.3, "asymmetry": 0.03, "isotope": "67Zn", "quadrupole_coupling_size_MHz": 42.2, "highest_NQR_line_MHz": 12.6}, "Zn2": {"Vzz_1e21_V_per_m2": -6.55, "asymmetry": 0.79, "isotope": "67Zn", "quadrupole_coupling_size_MHz": 19.3, "highest_NQR_line_MHz": 5.29}, "Zn3": {"Vzz_1e21_V_per_m2": 12.2, "asymmetry": 0.77, "isotope": "67Zn", "quadrupole_coupling_size_MHz": 36.1, "highest_NQR_line_MHz": 9.92}, "Zn4": {"Vzz_1e21_V_per_m2": 8.54, "asymmetry": 0.08, "isotope": "67Zn", "quadrupole_coupling_size_MHz": 25.2, "highest_NQR_line_MHz": 7.55}, "Ga1": {"Vzz_1e21_V_per_m2": 8.88, "asymmetry": 0.71, "Vzz_axis": "at 79° to its shortest bond (to N)", "isotope": "69Ga", "quadrupole_coupling_size_MHz": 36.7, "highest_NQR_line_MHz": 19.8}, "Ga2": {"Vzz_1e21_V_per_m2": -2.56, "asymmetry": 0.66, "Vzz_axis": "at 18° to its shortest bond (to N)", "isotope": "69Ga", "quadrupole_coupling_size_MHz": 10.6, "highest_NQR_line_MHz": 5.66}, "Ga3": {"Vzz_1e21_V_per_m2": 7.14, "asymmetry": 0.51, "Vzz_axis": "towards a neighbouring O", "isotope": "69Ga", "quadrupole_coupling_size_MHz": 29.5, "highest_NQR_line_MHz": 15.4}, "Ga4": {"Vzz_1e21_V_per_m2": 1.89, "asymmetry": 0.44, "Vzz_axis": "towards a neighbouring N", "isotope": "69Ga", "quadrupole_coupling_size_MHz": 7.81, "highest_NQR_line_MHz": 4.03}, "Ga5": {"Vzz_1e21_V_per_m2": 8.72, "asymmetry": 0.94, "Vzz_axis": "at 83° to its shortest bond (to N)", "isotope": "69Ga", "quadrupole_coupling_size_MHz": 36.0, "highest_NQR_line_MHz": 20.5}, "Ga6": {"Vzz_1e21_V_per_m2": -5.73, "asymmetry": 0.1, "Vzz_axis": "along c (towards a neighbouring N)", "isotope": "69Ga", "quadrupole_coupling_size_MHz": 23.7, "highest_NQR_line_MHz": 11.9}, "Ga7": {"Vzz_1e21_V_per_m2": 10.6, "asymmetry": 0.75, "Vzz_axis": "towards a neighbouring O", "isotope": "69Ga", "quadrupole_coupling_size_MHz": 44.0, "highest_NQR_line_MHz": 24.0}, "Ga8": {"Vzz_1e21_V_per_m2": -2.72, "asymmetry": 0.84, "Vzz_axis": "at 18° to its shortest bond (to N)", "isotope": "69Ga", "quadrupole_coupling_size_MHz": 11.2, "highest_NQR_line_MHz": 6.25}, "Ga9": {"Vzz_1e21_V_per_m2": -5.79, "asymmetry": 0.84, "Vzz_axis": "at 82° to its shortest bond (to O)", "isotope": "69Ga", "quadrupole_coupling_size_MHz": 23.9, "highest_NQR_line_MHz": 13.3}, "Ga10": {"Vzz_1e21_V_per_m2": 7.4, "asymmetry": 0.5, "Vzz_axis": "towards a neighbouring O", "isotope": "69Ga", "quadrupole_coupling_size_MHz": 30.6, "highest_NQR_line_MHz": 15.9}, "Ga11": {"Vzz_1e21_V_per_m2": 11.0, "asymmetry": 0.7, "Vzz_axis": "towards a neighbouring O", "isotope": "69Ga", "quadrupole_coupling_size_MHz": 45.5, "highest_NQR_line_MHz": 24.6}, "Ga12": {"Vzz_1e21_V_per_m2": 9.79, "asymmetry": 0.58, "Vzz_axis": "towards a neighbouring O", "isotope": "69Ga", "quadrupole_coupling_size_MHz": 40.5, "highest_NQR_line_MHz": 21.3}, "O1": {"Vzz_1e21_V_per_m2": -2.98, "asymmetry": 0.11, "isotope": "17O", "quadrupole_coupling_size_MHz": 1.84, "highest_NQR_line_MHz": 0.552}, "O2": {"Vzz_1e21_V_per_m2": -4.42, "asymmetry": 0.8, "isotope": "17O", "quadrupole_coupling_size_MHz": 2.73, "highest_NQR_line_MHz": 0.747}, "O3": {"Vzz_1e21_V_per_m2": 3.12, "asymmetry": 0.75, "isotope": "17O", "quadrupole_coupling_size_MHz": 1.93, "highest_NQR_line_MHz": 0.532}, "O4": {"Vzz_1e21_V_per_m2": -4.86, "asymmetry": 0.72, "isotope": "17O", "quadrupole_coupling_size_MHz": 3.01, "highest_NQR_line_MHz": 0.834}, "N1": {"Vzz_1e21_V_per_m2": -2.05, "asymmetry": 0.85, "isotope": "14N", "quadrupole_coupling_size_MHz": 1.01, "highest_NQR_line_MHz": 0.975}, "N2": {"Vzz_1e21_V_per_m2": -2.37, "asymmetry": 0.55, "isotope": "14N", "quadrupole_coupling_size_MHz": 1.17, "highest_NQR_line_MHz": 1.04}, "N3": {"Vzz_1e21_V_per_m2": 0.74, "asymmetry": 0.87, "isotope": "14N", "quadrupole_coupling_size_MHz": 0.364, "highest_NQR_line_MHz": 0.352}, "N4": {"Vzz_1e21_V_per_m2": -2.19, "asymmetry": 0.22, "isotope": "14N", "quadrupole_coupling_size_MHz": 1.08, "highest_NQR_line_MHz": 0.873}, "N5": {"Vzz_1e21_V_per_m2": -2.06, "asymmetry": 0.89, "isotope": "14N", "quadrupole_coupling_size_MHz": 1.02, "highest_NQR_line_MHz": 0.99}, "N6": {"Vzz_1e21_V_per_m2": -1.87, "asymmetry": 0.68, "isotope": "14N", "quadrupole_coupling_size_MHz": 0.922, "highest_NQR_line_MHz": 0.848}, "N7": {"Vzz_1e21_V_per_m2": -1.48, "asymmetry": 0.79, "isotope": "14N", "quadrupole_coupling_size_MHz": 0.73, "highest_NQR_line_MHz": 0.692}, "N8": {"Vzz_1e21_V_per_m2": -2.32, "asymmetry": 0.61, "isotope": "14N", "quadrupole_coupling_size_MHz": 1.14, "highest_NQR_line_MHz": 1.03}, "N9": {"Vzz_1e21_V_per_m2": -0.74, "asymmetry": 0.63, "isotope": "14N", "quadrupole_coupling_size_MHz": 0.364, "highest_NQR_line_MHz": 0.33}, "N10": {"Vzz_1e21_V_per_m2": 0.7, "asymmetry": 0.79, "isotope": "14N", "quadrupole_coupling_size_MHz": 0.346, "highest_NQR_line_MHz": 0.328}, "N11": {"Vzz_1e21_V_per_m2": 0.82, "asymmetry": 0.6, "isotope": "14N", "quadrupole_coupling_size_MHz": 0.405, "highest_NQR_line_MHz": 0.365}, "N12": {"Vzz_1e21_V_per_m2": 1.1, "asymmetry": 0.11, "isotope": "14N", "quadrupole_coupling_size_MHz": 0.544, "highest_NQR_line_MHz": 0.424}}}, "ground_state": {"method": "r²SCAN", "program": "dft", "energy_above_hull_meV_per_atom": 58, "magnetic_order": "none"}, "notes_on_the_results": {"notes": ["By Löwdin's projections, Ga11's p orbital along the axis of Vzz holds 0.41 electrons, and the two across it 0.49 each on average; Ga12's p orbital along the axis of Vzz holds 0.41 electrons, and the two across it 0.48 each on average; Ga7's p orbital along the axis of Vzz holds 0.41 electrons, and the two across it 0.49 each on average. These counts move charge from anions to cations, so they compare only between sites with like neighbours, and to about 0.03 electron. In our tests an imbalance of under 0.2 electron followed the gradient poorly.", "Where the asymmetry is near 1, Vzz's sign and axis say little."]}, "run_times": {"this_property": ["r²SCAN single point with electric field gradients (32 atoms, 108 k-points): 35 s on 16 vCPUs (AMD EPYC).", "r²SCAN single point (32 atoms, 108 k-points): 63 s on 16 vCPUs (AMD EPYC).", "Together these used 26 vCPU-minutes."]}}